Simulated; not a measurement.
{"film": "amorphous In–Ga–Sn–Zn oxide (In:Ga:Sn:Zn = 2:1:1:2)", "atoms_in_a_cell": {"In": 20, "Ga": 10, "Sn": 10, "Zn": 20, "O": 85}, "method": "Plane-wave PAW calculations in our DFT code, on periodic amorphous cells of 52 to 72 metal atoms, which a learned potential quenched and r²SCAN relaxed. The other methods are single points there, and the nuclei are at rest. DD-PBE0 has 1/ε∞ of exact exchange, and HISS is a double range-separated hybrid. DD-RSH-CAM has Thomas and Fermi's range here, counting any filled outer d shells, which isn't fitted to ε(q) as the published method's is. In the gaps that share is 0.259 and that range 1.29 Å⁻¹, while for ε∞ DD-PBE0's share is 1.11 over r²SCAN's ε∞ of the cell. The structures are from the one k-point (¼, ¼, ¼), and the levels and masses from a 2×2×2 mesh that includes Γ. Permittivities are by perturbation theory, with the field on a shifted 2×2×2 mesh in r²SCAN, and at that one k-point in DD-PBE0, which lowered a hybrid's ε∞ by 1% in a cell of InGaZnO₄. The middle of the smooth cutoff is at 540 eV, or 510 in the hybrids and 570 in TASK, and the ageing's trials were at 330.", "film's_making": "The film is modelled by 6 cubic and periodic cells of 145 atoms, with no surface and no hydrogen of their own. They're fully oxidised (In at +3, Ga at +3, Sn at +4, Zn at +2), so no cation dopes them, and they have no carriers. A learned potential cooled each from a melt, at 30 K/ps from 1,900 to 700 K, at no pressure. Its cations began mixed at random, and cells so small can't show whether they would separate. 1 more of this film's cells was dropped for beginning to crystallise. r²SCAN relaxed the cells to zero pressure, though a cube keeps a shear stress, mostly of 1 to 2 GPa, and aged them: it put a vacancy (neutral, and +2) or a proton at each O, or a hydride beside each metal atom, relaxed, undid that and relaxed again, and kept forms that were over 0.04 eV lower with no O–O or metal–metal bond. A wider search can still find lower ones. A sputtered or ALD film isn't made so, and its structure may differ.", "definitions": "The gap is from the highest filled level to the lowest empty one. The former is a localised tail state, so it isn't a Tauc gap. An edge's zero is the electrostatic potential within 0.5 Å of the O nuclei, less the free atom's, as a mean. It depends on the PAW datasets, so only changes between films in one method mean anything. Those aren't band offsets, since the zero moves with O's neighbours, as a core level does. The mass is the mean of three at the conduction band's minimum, with no carriers. The ions' part is harmonic and at fixed strain, and one soft mode can raise it greatly, so a film's is its cells' median. A metal atom is bonded to each O within 2.65 Å for In, 2.4 Å for Ga, 2.6 Å for Sn and 2.5 Å for Zn. The number of atoms that a state is spread over is the inverse of the sum of their shares' squares. Bragg strength is the mean of the three largest |⟨exp(ik·r)⟩|², and crystal-like atoms are counted by Steinhardt's q₆, each for the more ordered of the cations and the anions. A cell that passed 0.35 or 25% was dropped.", "known_errors": "The following tests are of the same methods in amorphous In–Ga–Zn oxides, and not in this film. In one cell of InGaZnO₄, Γ alone gave gaps within 0.05 eV (1.1%) of this mesh's in r²SCAN, TASK, HSE06, PBE0, DD-RSH-CAM and G₀W₀, and finer meshes raised r²SCAN's ε∞ by 0.4%. G₀W₀'s gap there, at Γ, was 21% wider from HSE06 than from r²SCAN. Before any ageing, eight cells of InGaZnO₄ that were three times as large had mean gaps at Γ 11 ± 4% narrower in r²SCAN and 7 ± 2% in HSE06 than eight of 168 atoms (with standard errors). So the gap isn't converged in size, probably since a larger cell holds a deeper tail state. In r²SCAN those cells were 1.3 ± 0.8% denser, and their mean bonds 0.1 to 0.2% longer. For ten cells drawn at random across the films, r²SCAN in VASP (at 600 eV, with its own PAW datasets) gave gaps at Γ 1.2 to 2.7% narrower than our DFT code's, and pressures of 0.8 to 1.1 GPa, which our DFT code's stiffnesses turn into 0.8 to 1.2% more volume. With harder datasets, at 750 eV and Γ alone, one of them had −0.6 GPa.", "lab_check": "Measured amorphous oxides with Sn, Si or Mg were compared with the nearest of our films, or with a mean of two. Films with W, Al, Hf or any other added cation weren't checked, nor were any masses, edges or permittivities. Four densities, of In–Si and In–Sn oxides, were 7.2% off in r²SCAN (root mean square), and their changes by 60% of the measured ones, which misses our bars of 5 and 50%. In–Si's three were 5 to 9% too high and In–Sn's 4% too low, but they were measured in different ways. With no bar set, ours were 16 and 21% denser than an ALD Sn–Zn oxide and SnO₂ from solution. The peaks of nine In–O, Sn–O and Zn–O bond lengths were 0.8% off (root mean square), within our bar of 2%. Against six measured gaps of oxides with Sn or Mg, HSE06's were 17 to 45% too narrow (31% on average), which misses our bar of 15%, r²SCAN's 63% and TASK's 36%, while DD-RSH-CAM's were on average 18% too wide. HISS's and DD-PBE0's were 12 and 15% off, either way (root mean squares). No method gave the changes from film to film better than guessing none, though the papers' ways of reading a gap differ by about as much as their films do. A measured gap is an extrapolated onset, which leaves out the tail states that set these.", "cell": 1, "structure_in_r²SCAN": {"cube's_side_Å": 12.0688, "positions_Å": ["In 0.976 11.891 0.317", "In 8.981 10.146 8.700", "In 5.119 2.735 7.652", "In 10.826 4.990 2.055", "In 5.329 8.428 4.711", "In 1.543 8.625 4.615", "In 2.570 5.807 5.735", "In 0.507 3.089 11.153", "In 5.146 1.826 2.331", "In 7.137 10.564 11.621", "In 2.080 5.871 2.335", "In 6.125 5.894 6.901", "In 2.330 0.205 3.632", "In 6.514 1.935 10.659", "In 6.272 7.736 9.477", "In 2.916 9.668 10.203", "In 3.503 8.111 7.557", "In 9.875 0.470 11.157", "In 12.024 6.218 10.723", "In 2.561 4.730 8.653", "Ga 5.165 0.296 5.454", "Ga 3.556 3.414 4.392", "Ga 4.142 0.003 11.948", "Ga 9.334 8.360 12.009", "Ga 0.021 3.537 4.506", "Ga 5.235 5.150 2.043", "Ga 9.572 3.508 11.795", "Ga 0.639 8.041 0.839", "Ga 8.253 9.351 2.535", "Ga 8.001 0.446 3.784", "Sn 7.819 6.293 3.977", "Sn 3.025 9.611 1.887", "Sn 11.650 12.014 8.390", "Sn 5.471 11.207 8.609", "Sn 3.939 3.575 11.540", "Sn 3.723 6.924 11.506", "Sn 1.564 1.855 6.685", "Sn 10.904 1.253 2.164", "Sn 8.992 4.132 6.206", "Sn 0.217 8.141 7.991", "Zn 5.915 7.826 1.275", "Zn 9.095 6.493 9.300", "Zn 8.530 3.197 2.500", "Zn 10.612 1.040 5.470", "Zn 8.956 7.882 6.764", "Zn 10.815 9.938 5.724", "Zn 2.880 1.080 9.484", "Zn 11.568 9.707 10.503", "Zn 10.867 7.850 3.118", "Zn 7.334 5.456 11.995", "Zn 7.330 10.587 6.009", "Zn 6.493 3.214 4.723", "Zn 1.677 2.887 1.916", "Zn 8.280 1.058 7.628", "Zn 11.006 3.460 8.659", "Zn 11.468 10.442 2.360", "Zn 11.171 6.341 5.346", "Zn 2.406 10.964 6.915", "Zn 7.688 4.006 9.016", "Zn 5.646 10.856 2.619", "O 3.440 7.801 5.440", "O 1.832 6.630 7.696", "O 7.195 1.889 2.967", "O 10.618 2.498 10.473", "O 11.238 8.144 11.652", "O 6.084 9.810 9.964", "O 0.431 0.090 2.763", "O 4.762 0.201 3.607", "O 1.522 9.228 6.754", "O 1.644 6.852 11.864", "O 9.247 2.136 6.310", "O 4.053 6.467 1.438", "O 7.022 5.823 8.861", "O 2.980 2.157 3.117", "O 4.114 5.026 7.180", "O 5.241 3.717 3.199", "O 4.918 0.557 7.298", "O 1.623 0.153 8.187", "O 0.609 4.475 9.518", "O 3.897 7.834 9.660", "O 2.955 11.675 1.447", "O 3.337 5.192 3.894", "O 11.069 6.889 9.044", "O 5.514 11.167 0.689", "O 7.643 8.346 3.934", "O 2.618 4.195 0.914", "O 11.414 11.625 6.424", "O 1.132 8.782 9.703", "O 7.785 0.411 11.190", "O 9.914 9.003 1.814", "O 0.910 6.625 4.728", "O 11.634 9.376 4.022", "O 5.005 3.153 9.855", "O 9.524 1.958 0.825", "O 1.988 7.980 2.457", "O 3.735 10.195 8.244", "O 5.797 7.045 11.479", "O 4.742 1.759 0.315", "O 4.794 2.422 5.456", "O 0.691 4.308 2.938", "O 7.539 8.910 0.844", "O 6.872 3.921 6.602", "O 8.133 4.234 4.237", "O 0.438 1.871 0.832", "O 7.920 3.677 10.947", "O 6.791 6.201 2.170", "O 8.981 9.788 6.365", "O 10.975 4.464 5.677", "O 9.457 4.488 8.195", "O 0.958 9.855 1.030", "O 9.828 0.412 3.729", "O 9.158 9.955 10.918", "O 8.455 6.192 6.021", "O 11.945 6.733 1.905", "O 9.683 0.171 8.881", "O 1.945 3.652 5.594", "O 3.390 5.224 10.488", "O 7.053 2.172 8.600", "O 0.291 1.808 5.037", "O 8.297 8.180 8.608", "O 10.986 7.928 6.439", "O 9.865 6.299 3.609", "O 2.407 2.349 10.884", "O 7.562 11.001 2.836", "O 2.603 10.220 3.784", "O 10.816 11.697 0.891", "O 7.341 11.296 7.949", "O 8.926 4.579 1.213", "O 11.288 4.619 11.988", "O 7.113 0.439 5.393", "O 5.582 7.872 7.402", "O 2.899 2.626 8.050", "O 5.606 4.310 0.425", "O 5.476 10.345 5.556", "O 2.593 11.593 10.943", "O 11.132 9.885 8.535", "O 8.744 6.755 11.263", "O 11.955 1.990 7.880", "O 4.935 9.021 2.621", "O 2.667 0.403 5.702", "O 11.837 11.718 10.495", "O 10.590 3.033 3.129", "O 5.971 6.423 4.846", "O 4.889 0.355 10.106", "O 3.537 8.937 0.043"], "greatest_shear_stress_from_being_held_cubic_GPa": 1.5}, "network_in_r²SCAN": {"percent_of_atoms_by_their_number_of_bonds": {"In": {"5": 35, "6": 55, "7": 10}, "Ga": {"4": 30, "5": 70}, "Sn": {"5": 10, "6": 90}, "Zn": {"4": 60, "5": 35, "6": 5}, "O": {"3": 35, "4": 65}}, "bonds'_quartiles_Å": {"In–O": [2.117, 2.18, 2.248], "Ga–O": [1.856, 1.888, 1.986], "Sn–O": [2.042, 2.069, 2.12], "Zn–O": [1.947, 2.009, 2.08]}, "percent_of_linked_polyhedra_that_share": {"a corner": 76, "an edge": 23, "a face": 1}, "radius_of_a_cell's_widest_void_to_the_nuclei_Å": 2.3, "Bragg_strength": 0.18, "percent_of_crystal-like_atoms": 4, "mean_Bader_charges_e": {"In": 1.95, "Ga": 1.95, "Sn": 2.54, "Zn": 1.32, "O": -1.3}}, "edge_states_in_HSE06": {"highest_filled": {"atoms_that_it_is_spread_over": 26, "percent_on": {"In": 2, "Ga": 1, "Sn": 0, "Zn": 12, "O": 85}}, "lowest_empty": {"atoms_that_it_is_spread_over": 131, "percent_on": {"In": 21, "Ga": 6, "Sn": 9, "Zn": 13, "O": 51}}}, "warnings_on_these_values": ["permittivities: soft_polar_mode", "DD-PBE0's ε∞: coarse_field_mesh"], "values": {"gap, in eV": {"r²SCAN": 1.35, "TASK": 2.24, "HSE06": 2.42, "HISS": 3.37, "DD-PBE0": 3.2, "DD-RSH-CAM": 4.0}, "valence edge against a reference at the O atoms, in eV": {"r²SCAN": -10.26, "TASK": -10.77, "HSE06": -11.07, "HISS": -12.08, "DD-PBE0": -11.54, "DD-RSH-CAM": -12.35}, "conduction edge against a reference at the O atoms, in eV": {"r²SCAN": -8.91, "TASK": -8.53, "HSE06": -8.65, "HISS": -8.71, "DD-PBE0": -8.34, "DD-RSH-CAM": -8.35}, "electron's effective mass, in m₀": {"r²SCAN": 0.209, "TASK": 0.258, "HSE06": 0.232}, "optical permittivity ε∞": {"r²SCAN": 4.34, "DD-PBE0": 3.91}, "ions' part of the static permittivity": {"r²SCAN": 11.4}, "density, in g/cm³": {"r²SCAN": 6.47}, "mean In–O bond, in Å": {"r²SCAN": 2.199}, "mean Ga–O bond, in Å": {"r²SCAN": 1.929}, "mean Sn–O bond, in Å": {"r²SCAN": 2.085}, "mean Zn–O bond, in Å": {"r²SCAN": 2.036}, "mean number of bonds of In": {"r²SCAN": 5.75}, "mean number of bonds of Ga": {"r²SCAN": 4.7}, "mean number of bonds of Sn": {"r²SCAN": 5.9}, "mean number of bonds of Zn": {"r²SCAN": 4.45}, "mean number of bonds of O": {"r²SCAN": 3.65}}, "ageing_in_r²SCAN": {"trials": 661, "distinct_lower_forms_found,_summed_over_their_rounds": 2, "lower_forms_taken": 2, "each_cell's_fall_in_energy_eV": [0.75], "like_trials_afterwards_at_random_sites": 24, "falls_of_over_0.04_eV_in_those": []}, "note_on_the_runs": "A run of the ageing, or of its test, holds up to about 50 relaxations, of which only the longest gives the steps and atoms below. A figure in a warning there is one run's.", "run_times": ["anneals by molecular dynamics, and relaxations with a learned potential, and not DFT, 3 runs (145 atoms): 117 to 770 s each on one shared H100.", "r²SCAN relaxation of the atoms and the volume, in our DFT code, 3 runs (145 atoms): 46 to 98 s each on 16 vCPUs (Intel Xeon).", "rough r²SCAN relaxations that age the cell, in our DFT code, 221 runs (144 to 146 atoms): 144 to 2,208 s each on 8 vCPUs (AMD EPYC, Intel Xeon).", "r²SCAN relaxations of the ageing's lower forms, in our DFT code, 2 runs (145 atoms): 34 to 76 s each on 16 vCPUs (Intel Xeon).", "permittivities by perturbation theory, in r²SCAN and then DD-PBE0, in our DFT code (145 atoms): 65 s on one H100.", "single points in r²SCAN, TASK, HSE06, HISS, DD-PBE0, DD-RSH-CAM, with the search for lower states, in our DFT code (145 atoms): 138 s on one H100.", "effective masses by perturbation theory, in r²SCAN, TASK and HSE06, in our DFT code (145 atoms): 24 s on one H100.", "r²SCAN relaxations that test the cell's ageing, in our DFT code (146 atoms): 1,406 s on 16 vCPUs (Intel Xeon)."]}